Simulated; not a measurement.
{"material": "amorphous Ge₃₀Si₃₀Se₄₀", "family": "infrared chalcogenide glasses", "design": {"base": "Se", "second": "Ge", "second_percent": 30, "third": "Si", "third_percent": 30, "fourth": null, "fourth_percent": 0}, "nominal_atomic_percent": {"Ge": 30.0, "Se": 40.0, "Si": 30.0}, "method": "One cell of this glass, which learned potentials quenched from the melt and DFT then relaxed. One cell's values scatter about the glass's. The melts were cooled under a load, which was chosen to bring six trial glasses near their measured densities. So fast a quench leaves more disorder than a real glass has, and the composition may really crystallise or unmix. VASP then calculated the cells in r²SCAN+rVV10 at one k-point, without spin. A cell counts as relaxed if no force is over 0.15 eV/Å. A learned potential proposes how the ions follow a strain or a field, and directions in which it slides are pinned. That can leave one cell's modulus a fifth too high. The moduli are Voigt's averages, an upper bound. Neighbours are counted within 0.4 Å of the sum of their covalent radii but not across four-membered rings, and their means are over the atoms. The mean bond length averages each kind of bond's median. The formation energy is from the elements' crystals and molecules, whose runs had their own cutoff and k-meshes, with no correction. The electrons' responses are plain r²SCAN's. The spectrum is of independent electrons on a finer mesh, with the empty bands raised by HSE06's shift. Tauc's line is fitted where α is 100,000 to 400,000 per cm. The index is at 1550 nm, from that spectrum alone. The index leaves out the defects' absorption, below the Tauc gap or under 0.25 eV in r²SCAN. A nearly gapless cell's index can be a fifth from the others'.", "check_against_measurements": {"summary": "Against measurements on chalcogenide films and glasses, this method's mean error, and its root-mean-square error in a change, were: density 3% low and 4% (32 cases, and 1 with no value); Young's modulus 14% low and 20% (32 cases); index 7% high and 11% (18 cases); dielectric constant κ 4% high and 24% (8 cases, and 2 with no value); Tauc gap 22% low and 29% (27 cases). Over amorphous materials of all sorts, they were 1% high and 2% for 50 bond lengths, and 1% high and 13% for 53 coordination numbers. Between like materials the Tauc gap did no better than predicting no change. There were too few cases to judge dielectric constant κ. No formation energy or thermal conductivity was compared.", "properties": {"density": {"bar": "met", "least_change_taken_as_resolved": "10%"}, "Young's modulus": {"bar": "missed, with an error in a change of 20%, against a bar of 13% and 44% for predicting no change", "least_change_taken_as_resolved": "22%"}, "refractive index": {"bar": "missed, with an error in a change of 11%, against a bar of 3.5% and 22% for predicting no change", "least_change_taken_as_resolved": "13%"}, "mean bond length": {"bar": "missed, with an error in a change of 2.7% among films, against a bar of 2% and 22% for predicting no change", "least_change_taken_as_resolved": "4%"}, "mean coordination number": {"bar": "missed, with an error in a change of 13% (15% among films), against a bar of 10% and 69% for predicting no change", "least_change_taken_as_resolved": "17%"}}, "failed": {"Tauc gap, between like materials": "an error in a change of 29%, against a bar of 9% and 24% for predicting no change"}}, "atoms_in_the_cell": {"Ge": 30, "Se": 40, "Si": 30}, "density_g_per_cm3": 4.006, "youngs_modulus_gpa": 40.451, "mean_coordination": 3.18, "mean_bond_length_angstrom": 2.39, "formation_energy_ev_per_atom": -0.115, "static_dielectric_constant": 12.512, "refractive_index": 3.108, "tauc_gap_ev": 1.268, "bulk_modulus_gpa": 26.113, "shear_modulus_gpa": 16.287, "electronic_dielectric_constant": 8.812, "hse06_gap_between_levels_at_gamma_ev": 1.439, "failures": [], "structure_from_the_learned_potential": {"cubic_cell_side_angstrom": 13.691, "positions_angstrom": {"Ge": [[6.483, 11.937, 13.519], [12.058, 1.452, 13.544], [1.412, 0.678, 11.956], [2.245, 5.155, 2.546], [6.161, 3.841, 2.57], [12.71, 2.573, 9.86], [0.767, 7.344, 8.699], [3.291, 11.762, 3.476], [0.63, 1.958, 3.747], [11.618, 7.972, 5.134], [6.649, 1.28, 2.425], [8.067, 11.654, 9.708], [8.403, 12.61, 12.078], [8.897, 1.262, 6.557], [9.551, 6.624, 13.177], [1.398, 12.892, 0.122], [6.156, 6.898, 0.577], [0.485, 2.803, 6.117], [1.546, 2.94, 12.765], [0.06, 3.951, 2.39], [1.504, 6.342, 4.569], [4.955, 1.66, 12.552], [4.097, 0.039, 4.731], [3.472, 8.19, 9.518], [5.635, 9.547, 8.739], [6.941, 2.964, 12.021], [3.237, 13.255, 1.556], [7.162, 4.527, 0.36], [12.117, 12.197, 10.665], [3.509, 0.849, 10.701]], "Se": [[5.696, 12.057, 8.544], [6.92, 10.371, 1.58], [6.453, 0.092, 4.551], [2.164, 11.256, 9.136], [7.209, 7.478, 5.891], [11.084, 4.211, 10.561], [7.968, 5.638, 9.117], [4.028, 3.706, 5.572], [8.987, 0.618, 2.063], [0.049, 7.982, 3.473], [3.262, 9.549, 12.782], [12.02, 4.843, 3.816], [5.685, 6.276, 2.888], [6.676, 2.223, 7.917], [12.452, 6.403, 7.112], [3.685, 9.472, 2.906], [10.487, 10.862, 2.435], [7.712, 3.703, 4.614], [2.501, 8.009, 5.986], [11.954, 6.992, 13.132], [1.138, 11.416, 4.508], [6.478, 9.472, 10.997], [0.722, 5.836, 10.867], [8.832, 1.438, 11.978], [3.199, 0.234, 6.935], [12.719, 0.218, 3.455], [12.589, 13.443, 7.143], [9.51, 9.589, 12.565], [9.309, 7.489, 1.837], [4.458, 6.272, 11.253], [8.453, 10.841, 6.149], [9.308, 0.164, 8.888], [2.184, 6.591, 0.643], [10.498, 3.095, 6.861], [9.553, 4.169, 0.872], [4.295, 6.179, 8.004], [13.007, 8.934, 9.87], [9.695, 8.633, 8.579], [13.402, 9.736, 0.487], [12.243, 10.117, 6.122]], "Si": [[4.028, 12.261, 10.152], [13.027, 13.469, 1.233], [9.043, 9.606, 1.144], [10.611, 11.647, 12.491], [11.89, 11.496, 0.771], [10.395, 10.47, 7.362], [6.543, 5.895, 7.34], [12.382, 2.008, 7.528], [4.937, 10.91, 11.928], [4.528, 4.574, 9.697], [1.115, 3.6, 10.502], [2.992, 2.852, 9.338], [0.408, 10.791, 10.626], [6.23, 3.836, 6.274], [3.798, 3.329, 2.28], [2.709, 2.456, 7.022], [1.253, 10.748, 12.827], [13.196, 3.528, 0.077], [6.73, 3.803, 9.726], [2.871, 1.353, 3.093], [5.376, 0.136, 0.681], [11.054, 12.427, 8.532], [7.723, 9.102, 7.458], [4.151, 5.706, 13.516], [9.769, 1.908, 0.383], [12.772, 0.707, 11.348], [12.497, 5.102, 12.124], [13.476, 5.03, 5.583], [3.693, 3.396, 13.628], [1.829, 9.308, 4.218]]}}, "structure_relaxed_by_dft": {"cubic_cell_side_angstrom": 13.683, "positions_angstrom": {"Ge": [[6.307, 11.75, 13.287], [12.017, 1.427, 13.553], [1.408, 0.661, 11.954], [2.298, 5.162, 2.625], [6.132, 3.661, 2.552], [12.734, 2.59, 9.857], [1.473, 7.553, 8.728], [3.272, 11.725, 3.504], [0.586, 1.931, 3.768], [11.57, 7.873, 5.038], [6.652, 1.156, 2.335], [8.104, 11.654, 9.693], [8.313, 12.586, 12.067], [8.814, 1.19, 6.565], [9.4, 6.403, 13.217], [1.352, 12.871, 0.143], [6.108, 6.873, 0.659], [0.494, 2.823, 6.127], [1.504, 2.917, 12.767], [0.103, 3.951, 2.402], [1.466, 6.283, 4.654], [4.92, 1.688, 12.547], [4.067, 0.048, 4.702], [3.307, 9.291, 9.644], [5.626, 9.604, 8.528], [6.93, 2.974, 12.012], [3.236, 13.215, 1.547], [7.052, 4.503, 0.368], [12.081, 12.148, 10.696], [3.498, 0.967, 10.671]], "Se": [[5.805, 12.186, 8.564], [6.899, 10.439, 1.554], [6.416, 13.611, 4.43], [2.127, 11.505, 9.043], [7.388, 7.404, 5.786], [11.036, 4.134, 10.636], [8.195, 5.519, 9.03], [4.034, 3.846, 5.604], [8.986, 0.461, 2.02], [0.117, 7.938, 3.448], [3.292, 9.664, 13.226], [11.975, 4.835, 3.728], [5.727, 6.161, 2.956], [6.565, 2.245, 8.006], [12.362, 6.435, 7.018], [3.824, 9.407, 3.252], [10.488, 10.723, 2.444], [7.716, 3.546, 4.591], [2.437, 7.994, 6.136], [11.782, 6.881, 13.273], [1.076, 11.39, 4.449], [6.534, 9.336, 10.763], [0.586, 5.86, 10.945], [8.807, 1.421, 11.977], [3.248, 0.327, 6.93], [12.636, 0.203, 3.477], [12.754, 13.381, 7.236], [9.491, 9.568, 12.541], [9.141, 7.43, 1.835], [4.21, 6.408, 11.299], [8.465, 10.894, 6.058], [9.423, 0.225, 8.905], [2.202, 6.562, 0.701], [10.559, 2.908, 6.639], [9.472, 4.063, 1.008], [4.626, 6.404, 8.086], [13.293, 8.999, 9.526], [9.654, 8.689, 8.547], [13.326, 9.695, 0.398], [12.2, 10.09, 6.037]], "Si": [[4.063, 12.353, 10.145], [12.963, 13.424, 1.262], [8.974, 9.557, 1.12], [10.52, 11.639, 12.496], [11.828, 11.445, 0.77], [10.402, 10.484, 7.289], [6.708, 5.864, 7.308], [12.407, 1.951, 7.54], [4.755, 10.583, 11.632], [4.597, 4.796, 9.743], [1.122, 3.693, 10.54], [3.029, 3.042, 9.347], [0.433, 10.789, 10.627], [6.267, 3.819, 6.275], [3.769, 3.29, 2.308], [2.749, 2.559, 7.029], [1.278, 10.72, 12.848], [13.167, 3.507, 0.117], [6.766, 3.877, 9.749], [2.815, 1.324, 3.092], [5.36, 0.034, 0.567], [11.098, 12.399, 8.513], [7.747, 9.102, 7.291], [4.146, 5.65, 13.484], [9.728, 1.843, 0.404], [12.76, 0.698, 11.335], [12.453, 5.08, 12.182], [13.331, 5.015, 5.583], [3.635, 3.384, 13.649], [1.81, 9.282, 4.322]]}}, "run_times": ["melt and quench on a learned NEP in LAMMPS, and an anneal on PET-MAD-S 1.6, 6 runs (100 atoms): 1,296 to 1,346 s each on 4 vCPUs (AMD EPYC).", "r²SCAN+rVV10 relaxation in VASP, 6 runs (100 atoms): 310 to 1,901 s each on 16 vCPUs (AMD EPYC).", "r²SCAN response to a field in VASP, 4 runs (100 atoms): 1,047 to 2,130 s each on 16 vCPUs (AMD EPYC, Intel Xeon).", "r²SCAN+rVV10 force constants in VASP, 4 runs (100 atoms): 335 to 651 s each on 16 vCPUs (AMD EPYC).", "r²SCAN+rVV10 elastic constants in VASP, 6 runs (100 atoms): 588 to 908 s each on 16 vCPUs (AMD EPYC, Intel Xeon).", "HSE06 levels in VASP, 4 runs (100 atoms): 106 to 270 s each on 16 vCPUs (AMD EPYC).", "r²SCAN optical spectrum in VASP, 4 runs (100 atoms): 357 to 744 s each on 16 vCPUs (AMD EPYC, Intel Xeon)."]}